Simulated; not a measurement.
{"formula": "Au3Sn5Sb", "space_group": "P2/m", "property": "Mössbauer parameters", "of": {"nucleus": "119Sn"}, "method": {"name": "r²SCAN", "program": "dft", "known_error": "In our tests its isomer shifts missed 27 measured ones by 0.12 mm/s on average, and its splittings were typically a quarter off, and too large for tin(II)."}, "notes": ["The parameters are for atoms at rest. Velocities are for the γ ray of 23.87 keV. The splitting has the sign of eQVzz, for the excited level's tabulated quadrupole moment Q of −132 mb (Stone, IAEA, INDC(NDS)-0833, 2021). A site's number counts its element's sites in the structure's order.", "The isomer shift is against CaSnO₃ or SnO₂, from the density at the nucleus by a straight line that is fitted to the measured shifts of 27 sites. How well it ranks similar crystals hasn't been tested.", "Spin–orbit coupling is left out, which can move the gradients at and beside Au, Sn and Sb. In our tests it moved some heavy elements' by next to nothing, and Bi's in Bi₂Se₃ by over half.", "The remaining notes are on the crystal's structure and ground state.", "r²SCAN puts grey tin, the reference for Sn, about 0.1 eV per atom too far below white tin, the metal (against the real difference in Mehl et al., arXiv:2010.07168). So a metal's formation energy can be about 0.1 eV too high for each Sn atom, as our fit to measured intermetallics also finds, with a wide scatter. That changes its energy above the hull only where elemental Sn is a competing phase."], "structure": {"cell": {"a": 6.88, "b": 4.119, "c": 16.225, "beta": 90.61}, "sites": [["Au", "1a", 0, 0, 0], ["Au", "1h", 0.5, 0.5, 0.5], ["Au", "2m", -0.0009, 0, 0.6672], ["Au", "2n", 0.4997, 0.5, 0.8323], ["Sn", "2m", 0.3592, 0, 0.5963], ["Sn", "2m", 0.362, 0, 0.9312], ["Sn", "2m", 0.3661, 0, 0.2672], ["Sn", "2n", 0.1349, 0.5, 0.4316], ["Sn", "2n", 0.1369, 0.5, 0.0992], ["Sb", "2n", 0.1332, 0.5, 0.7655]], "relaxed_in": "r²SCAN", "starting_structure": "a calculated one from the Alexandria database"}, "values": {"sites": {"Sn1": {"isomer_shift_mm_per_s": 2.32, "quadrupole_splitting_mm_per_s": 0.57, "Vzz_1e21_V_per_m2": -6.25, "asymmetry": 0.77, "Vzz_axis": "at 31° to its shortest bond (to Au)"}, "Sn2": {"isomer_shift_mm_per_s": 2.34, "quadrupole_splitting_mm_per_s": 0.67, "Vzz_1e21_V_per_m2": -7.9, "asymmetry": 0.35, "Vzz_axis": "at 14° to its shortest bond (to Au)"}, "Sn3": {"isomer_shift_mm_per_s": 2.33, "quadrupole_splitting_mm_per_s": 0.63, "Vzz_1e21_V_per_m2": -6.88, "asymmetry": 0.8, "Vzz_axis": "along a"}, "Sn4": {"isomer_shift_mm_per_s": 2.32, "quadrupole_splitting_mm_per_s": 0.51, "Vzz_1e21_V_per_m2": -6.13, "asymmetry": 0.23, "Vzz_axis": "along a"}, "Sn5": {"isomer_shift_mm_per_s": 2.3, "quadrupole_splitting_mm_per_s": 0.45, "Vzz_1e21_V_per_m2": -5.41, "asymmetry": 0.13, "Vzz_axis": "towards a neighbouring Au"}}, "mean_isomer_shift_mm_per_s": 2.32}, "ground_state": {"method": "r²SCAN", "program": "dft", "energy_above_hull_meV_per_atom": 1, "magnetic_order": "none"}, "notes_on_the_results": {"notes": ["At Sn3, a coarser mesh of k-points changes the quadrupole splitting by 0.03 mm/s.", "By Löwdin's projections, Sn1's valence shell holds 1.63 s and 2.58 p electrons, of which the p orbital along the axis of Vzz holds 0.90 electrons, and the two across it 0.84 each on average; Sn2's valence shell holds 1.64 s and 2.59 p electrons, of which the p orbital along the axis of Vzz holds 0.92 electrons, and the two across it 0.83 each on average; Sn3's valence shell holds 1.63 s and 2.59 p electrons, of which the p orbital along the axis of Vzz holds 0.91 electrons, and the two across it 0.84 each on average. These counts move charge from anions to cations, so they compare only between sites with like neighbours, and to about 0.03 electron. In our tests an imbalance of under 0.2 electron followed the gradient poorly. In a few test crystals an s electron was worth about +3.6 mm/s of shift, and a p electron −0.4."]}, "run_times": {"this_property": ["r²SCAN single point with electric field gradients, 2 runs (18 atoms): 22 s (192 k-points) and 70 s (400 k-points) on 16 vCPUs (AMD EPYC).", "r²SCAN single point (18 atoms, 192 k-points): 36 s on 16 vCPUs (AMD EPYC).", "Together these used 34 vCPU-minutes."]}}